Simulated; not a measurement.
{"formula": "CoPd7", "space_group": "Fm-3m", "property": "magnetic moments under pressure", "method": {"name": "r²SCAN, from cells of slightly less and more volume with the shape and atoms relaxed, at 0 K", "program": "dft", "known_error": "In our tests of r²SCAN on three strongly magnetic metals, the net moment's fall with pressure was within 12% of the measured one in two of them, but three times too small in YFe₂, and in 29 crystals whose d ln m/d ln V was 1 or more, another meta-GGA found no magnetic order in half, and typically differed by a factor of two in the rest."}, "notes": ["The remaining notes are on the crystal's structure and ground state.", "r²SCAN puts the magnetic metals Cr, Fe and Co too low in energy beside many of their compounds, so one that has been made can seem unstable, most of all where that element is among its competing phases.", "r²SCAN can give a metal moments that are too large, or that the real one lacks, and can choose the wrong order."], "values": {"log_moment_slope_with_log_volume": 0.37, "hydrostatic_bulk_modulus_GPa": 181}, "structure": {"cell": {"a": 7.766}, "sites": [["Co", "4a", 0, 0, 0], ["Pd", "4b", 0.5, 0.5, 0.5], ["Pd", "24d", 0, 0.25, 0.25]], "relaxed_in": "r²SCAN", "starting_structure": "a calculated one from the Open Quantum Materials Database"}, "ground_state": {"method": "r²SCAN", "program": "dft", "energy_above_hull_meV_per_atom": 12, "magnetic_order": "ferromagnetic"}, "notes_on_the_results": {"notes": ["With 2% less and more volume (steps of 0.02 in ln V), and the shape and atoms relaxed, in the same magnetic order, the pressure changes by +3.82 and −3.43 GPa, which is a bulk modulus of 181 GPa.", "The integral of the spin density's size, which is 0.63 μB per atom, changes by −0.78% when squeezed and by +0.70% when stretched, so d ln m/d ln V is 0.37. The net moment changes by −0.034 and +0.031 μB per formula unit."]}, "run_times": {"this_property": ["r²SCAN relaxation in a fixed cell, 3 runs (8 atoms, 9×9×9 k-mesh, spin-polarised, 1 step): 9 to 11 s each on 16 vCPUs (AMD EPYC), summing to 29 s."]}}